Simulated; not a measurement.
{"defect": "F in place of O", "place": "7.4 Å from the electrode's outer plane at interface 1, in the monoclinic HfO₂", "stack": "monoclinic HfO₂(010) between TiN(001) electrodes with 7.5 more O per nm²", "series": ["F in place of O, in a stack of monoclinic HfO₂(010) between TiN(001) electrodes with 7.5 more O per nm², by its depth"], "model": "The clean cell has 304 atoms and an area of 107 Å², with sides of 10.6 and 10.7 Å. It repeats the electrode and the oxide with no vacuum, so it's a shorted capacitor with two interfaces, whose outer planes of metal are 21.9 Å apart. The electrode is 5 atomic planes of rock-salt TiN(001). It's strained by +2.5% and −3.0% in the plane, to fit the oxide, which has r²SCAN's lattice. The oxide has 8 O atoms beyond its formula for each interface. From interface 1 to 2, its planes of 8 cations have 16, 16, 16, 16, 16, 16, 16 and 16 O atoms before, between and after them. The learned potential PET-MAD annealed its faces from 2200 K, with springs that kept the electrode whole and the layers from mixing. r²SCAN took the lowest of 3 such stacks, tried 14 local disturbances on it (none of the last round lowered it by over 0.06 eV), and relaxed its atoms and period. It is one model, and a real interface has many structures.", "method": "Plane-wave PAW DFT, with waves that fade out about a cutoff of 510 eV and end at 561, a shifted 2×2×1 k-mesh and 0.2 eV of Gaussian smearing, extrapolated to none. The meta-GGA r²SCAN and the screened hybrid HSE06 each relaxed all the atoms, and the meta-GGA LAK is a single point on r²SCAN's structures. Each functional's last run had a search for lower electronic states, and a free spin unless a note says otherwise. A hybrid gives the oxide the widest gap of these, and is the least suited to the metal. The learned potential PET-MAD relaxed 12 starts at this site. r²SCAN relaxed 1 of the resulting forms, and then the lowest with its ions moved as for a higher and a lower charge. HSE06 began from r²SCAN's lowest, from any near rival of another charge, and with those moves if a level lay near the Fermi level. Before r²SCAN's lowest form was chosen, another learned potential relaxed 64 distortions of the best so far, which gave no new form to try. The lattice is the clean stack's. Every formation energy includes r²SCAN's step to a 4×4×1 mesh, which is −0.04 eV. The oxide's band edges are its bulk's in the same functional, lined up by the potential at its inner atoms. The cell is neutral, so any charge on the defect comes from the electrodes, whose Fermi level sets it. Every value is for this cell's 9.4 × 10¹³ defects per cm², with no correction to a lone defect. Inside the oxide that density favours smaller charges, lowers a positive defect's levels and raises a negative one's. No value has vibrations or temperature.", "known_errors": "Against 10 measured barriers for electrons, in stacks with stoichiometric interfaces, HSE06 was 1.34 eV off on average (42% of their size), mostly too low. That failed our check, as it did no better between like cases than predicting no change. Against 8 measured barriers for electrons, in stacks with oxidised interfaces, HSE06 was 0.80 eV off on average (25% of their size), mostly too low. That failed our check, as it did no better between like cases than predicting no change. A defect's shift of the barrier had the measured sign in 9 of 9 cases in HSE06, as a median over sites, though 7 of those medians were under 0.1 eV. No formation energy or size of a shift was checked. Where this model's barriers differ from a real gate's, a defect inside the oxide can take another charge there, and its energy differs by about its charge times that. In r²SCAN, doubling the cell's area (at one k-point) lowered the formation energies of charged defects inside the oxide by 0.07 to 0.21 eV in HfO₂ (four cases, averaging 3.5% of their mean size) and by 0.4 to 0.5 eV in SiO₂ (three, 23%). It moved two in amorphous Al₂O₃ by −0.1 and +0.7 eV, the second of which had rebuilt the small cell's glass, and two at an interface by up to 0.06 eV. A harder search, from other random starts, agreed within 0.02 eV in 22 of 23 sampled cases, and lowered one O vacancy in a glass by 1.4 eV (23%). Both used only PET-MAD. Further starts from another learned potential lowered 5 of 50 cases by over 0.1 eV, by a median of 0.4 eV (19%) and up to 4.8, and the method says whether this case had those. No search annealed, so a lower form can still be missed, above all in a glass.", "conventions": "A formation energy exchanges atoms with F₂ molecules and O₂ molecules. Edges and peaks count from the Fermi level, and the near atoms' places from the defect, with z rising through the oxide from interface 1 to 2. The barrier runs from the Fermi level to the oxide's conduction edge, and HSE06's is for its own relaxed stack. The bands' shift fades towards a far electrode because the two are shorted. A peak is one in the density of Kohn–Sham states on the oxide's atoms near the defect, between −5 and +2.8 eV, and isn't a charge transition level. An orbital of both spins that lay wholly on those atoms would count as two states. The defect's charge state counts from the clean site, and is inferred from the count of electrons, the spin and the electrode's gain of Bader electrons, where those agree. Other charge states are given if they were found within 0.7 eV in r²SCAN, or 0.35 in HSE06. The electrode's gain is a tenth to four fifths of the charge, since the oxide's polarisation offsets part of it, and its outer layer can take part.", "the_site_in_the_clean_stack_in_r²SCAN": [{"atom": "O175", "bonds_angstrom": ["Hf 2.05", "Hf 2.06", "Hf 2.15"], "bader_charge": -1.34}], "formation_energy_eV": {"HSE06": -0.24, "LAK": -0.36, "r²SCAN": -0.35}, "inferred_charge_state": {"HSE06": "+1", "LAK": "+1", "r²SCAN": "+1"}, "electron_barrier_of_the_clean_interface_eV": {"HSE06": 2.16, "LAK": 2.04, "r²SCAN": 1.93}, "agreement_of_the_functionals": {"formation_energy": "the same sign in all, with a spread of 0.12 eV, or 38% of its mean size"}, "relaxed_structure": {"HSE06": {"bonds_angstrom": {"F305": {"Hf183": 2.15, "Hf160": 2.23, "Hf179": 2.3}}, "largest_move_of_a_host_atom_angstrom": {"within 5 Å": 0.17, "beyond": 0.11}, "near_atoms_angstrom": {"F305": [0.0, 0.0, 0.0], "Hf183": [-0.01, 1.76, 1.24], "Hf160": [1.0, -1.23, -1.57], "Hf179": [-1.81, -1.16, 0.79], "O166": [-0.5, -2.39, -0.37], "O187": [-1.68, 0.59, 1.85], "O164": [2.57, -0.09, -0.7], "O163": [-2.62, -0.08, -0.72], "O172": [1.23, 2.53, -0.29], "O200": [0.93, 0.58, 2.61], "O167": [-1.4, 2.52, -0.31], "O152": [1.03, 0.5, -2.67], "O196": [-0.37, -1.99, 2.27], "O170": [2.12, -2.54, -0.28], "O148": [-0.29, -2.07, -2.95], "Hf155": [-2.64, 1.64, -1.91], "Hf156": [2.68, 1.6, -1.89]}}, "r²SCAN": {"bonds_angstrom": {"F305": {"Hf183": 2.16, "Hf160": 2.22, "Hf179": 2.3}}, "largest_move_of_a_host_atom_angstrom": {"within 5 Å": 0.16, "beyond": 0.1}}}, "electrons": {"HSE06": {"oxide_edges_nearest_the_defect_in_the_clean_stack_eV": {"valence": -3.52, "conduction": 2.16}, "those_edges_as_the_layer_of_defects_shifts_them_eV": {"valence": -3.82, "conduction": 1.86}, "peaks_that_it_adds_in_that_gap": "none found", "bader_electrons_gained_by_the_electrode": 0.38, "bader_charges": {"F305": -0.82, "Hf183": 2.77, "Hf160": 2.79, "Hf179": 2.77}, "their_changes_from_the_clean_stack": {"Hf183": 0.0, "Hf160": 0.01, "Hf179": 0.01}, "spin_on_the_near_atoms_muB": 0.0, "shift_of_the_oxide's_bands_eV_by_distance_from_that_interface": {"4 Å": -0.18, "8 Å": -0.31, "12 Å": -0.28, "15 Å": -0.2, "18 Å": -0.11}}, "LAK": {"oxide_edges_nearest_the_defect_in_the_clean_stack_eV": {"valence": -2.76, "conduction": 2.04}, "those_edges_as_the_layer_of_defects_shifts_them_eV": {"valence": -3.04, "conduction": 1.77}, "peaks_that_it_adds_in_that_gap": "none found", "bader_electrons_gained_by_the_electrode": 0.37, "bader_charges": {"F305": -0.82, "Hf183": 2.78, "Hf160": 2.79, "Hf179": 2.78}, "their_changes_from_the_clean_stack": {"Hf183": 0.0, "Hf160": 0.01, "Hf179": 0.0}, "spin_on_the_near_atoms_muB": 0.0, "shift_of_the_oxide's_bands_eV_by_distance_from_that_interface": {"4 Å": -0.17, "8 Å": -0.28, "12 Å": -0.26, "15 Å": -0.18, "18 Å": -0.09}}, "r²SCAN": {"oxide_edges_nearest_the_defect_in_the_clean_stack_eV": {"valence": -2.65, "conduction": 1.93}, "those_edges_as_the_layer_of_defects_shifts_them_eV": {"valence": -2.92, "conduction": 1.67}, "peaks_that_it_adds_in_that_gap": "none found", "bader_electrons_gained_by_the_electrode": 0.35, "bader_charges": {"F305": -0.81, "Hf183": 2.73, "Hf160": 2.74, "Hf179": 2.73}, "their_changes_from_the_clean_stack": {"Hf183": 0.0, "Hf160": 0.01, "Hf179": 0.0}, "spin_on_the_near_atoms_muB": 0.0, "shift_of_the_oxide's_bands_eV_by_distance_from_that_interface": {"4 Å": -0.16, "8 Å": -0.27, "12 Å": -0.25, "15 Å": -0.17, "18 Å": -0.09}}}, "run_times": ["search of the defect's forms with the learned potential PET-MAD (304 atoms): 202 s on 16 vCPUs (AMD EPYC).", "relaxation with r²SCAN (304 atoms): 142 s on 16 vCPUs (AMD EPYC).", "single point with r²SCAN, 4 runs (304 atoms): 328 to 2,193 s each on 32 vCPUs (AMD EPYC, AMD EPYC 9755).", "relaxation with r²SCAN, 3 runs (304 atoms): 918 to 1,934 s each on 32 vCPUs (AMD EPYC 9755).", "relaxations with a learned potential, and not DFT (304 atoms): 10 s on one shared H100.", "single point with HSE06, 2 runs (304 atoms): 528 to 545 s each on one H200.", "relaxation with HSE06 (304 atoms): 57 s on one H200.", "relaxation with HSE06 (304 atoms): 1,699 s on 60 vCPUs (AMD EPYC).", "single point with HSE06 (304 atoms): 383 s on one H100.", "single point with LAK, 2 runs (304 atoms): 719 to 1,805 s each on 32 vCPUs (AMD EPYC, AMD EPYC 9755)."]}